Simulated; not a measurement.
{"formula": "Y2Ir3Si5", "space_group": "Ibam", "property": "vacancy", "of": {"defect": "Ir vacancy", "site": ["Ir", "4a", 0, 0, 0.25], "charge": 0}, "method": {"name": "r²SCAN supercell, relaxed in a fixed cell", "program": "dft", "known_error": "In 25 pure metals the vacancy's energy was 0.3 eV from the measured one on average and up to 1.1 eV off; no alloy or metallic compound was checked, and of magnetic compounds only two oxides, whose O vacancies were 0.3 and 0.9 eV too high."}, "notes": ["It is in a supercell of 60 atoms that repeats every 9.9 Å.", "In the compound the chemical potential of Ir is at most its element's, and wherever it is lower, the vacancy costs less by as much.", "An element's sites are numbered in the order in which the structure lists them.", "The values leave out spin–orbit coupling."], "values": {"formation_energy_with_its_atom_put_in_its_element_eV": 2.91, "the_same_with_no_atom_moved_eV": 3.23, "element_as": "fcc Ir (space group Fm-3m)", "change_of_net_moment_muB": 0.0}, "structure": {"cell": {"a": 9.944, "b": 11.412, "c": 5.817}, "sites": [["Y", "8j", 0.2293, 0.3694, 0], ["Ir", "4a", 0, 0, 0.25], ["Ir", "8j", 0.1146, 0.6394, 0], ["Si", "4b", 0.5, 0, 0.25], ["Si", "8g", 0, 0.2268, 0.25], ["Si", "8j", 0.1547, 0.106, 0]], "relaxed_in": "r²SCAN", "starting_structure": "a calculated one from the Materials Project"}, "ground_state": {"method": "r²SCAN", "program": "dft", "energy_above_hull_meV_per_atom": 0, "magnetic_order": "none"}, "notes_on_the_results": {"notes": ["Of the sites that DFT relaxed, the cheapest is Ir1.", "Relaxing moves the nearest atoms: 6 Si by up to 0.15 Å inwards; 2 Ir by 0.04 Å outwards.", "A learned potential (PET-OMat) gave DFT its first guesses, and found no other low minimum by pushing the atoms around this vacancy. Also relaxed: Ir2, 0.33 eV higher (its largest move is Si's 0.19 Å). That comparison is only on the relaxation's coarser k-points."]}, "run_times": {"this_property": ["The learned potential PET-OMat, relaxations of a supercell with a vacancy (59 atoms, 2 defect positions): 37 s on 16 vCPUs (AMD EPYC).", "r²SCAN relaxation in a fixed cell, 3 runs (16 k-points): from 25 s (59 atoms, 5 steps) to 33 s (59 atoms, 6 steps) on 16 vCPUs (AMD EPYC), summing to 85 s.", "r²SCAN single point, 8 runs: from 15 s (59 atoms, 16 k-points) to 89 s (59 atoms, 144 k-points) on 16 vCPUs (AMD EPYC), summing to 5.8 min.", "r²SCAN single point (20 atoms, 48 k-points): 13 s on 4 vCPUs (AMD EPYC).", "Together these used 2.1 vCPU-hours.", "Its runs, timed or not, include those on the perfect crystal, but not any shared ones behind its element's energy."]}}